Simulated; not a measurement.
{"formula": "Ag2ZnSnCl6", "space_group": "R3", "property": "effective masses", "method": {"name": "r²SCAN without spin–orbit coupling or phonons, as the bare bands' conductivity masses, averaged over each edge's carriers at 300 K", "program": "The DFT code and BoltzTraP2 26.3.1", "known_error": "In our tests against HSE06 with spin–orbit coupling, r²SCAN's mean masses were 8% off for the electrons of 12 semiconductors and 13% off for the holes of nine, which were mostly too light."}, "notes": ["A carrier's mass is the harmonic mean over directions.", "The distance to the next band is the least at one k-point, among the states within 0.1 eV of the edge.", "Spin–orbit coupling on its heavy atoms can change the masses markedly.", "Coordinates of k are in the reciprocal axes of the conventional cell.", "The remaining notes are on the crystal's structure and ground state.", "r²SCAN puts Cu's and Ag's filled d levels too high, so such a compound's gap is typically 1 to 2 eV too narrow, and can close."], "structure": {"cell": {"a": 6.77, "c": 18.294}, "sites": [["Ag", "3a", 0, 0, 0], ["Ag", "3a", 0, 0, 0.4845], ["Zn", "3a", 0, 0, 0.6924], ["Sn", "3a", 0, 0, 0.1976], ["Cl", "9b", 0.0196, 0.37, 0.4281], ["Cl", "9b", 0.0432, 0.6693, 0.2718]], "relaxed_in": "r²SCAN", "starting_structure": "a calculated one from the Alexandria database"}, "values": {"electron_mass_mₑ": 0.92, "electron_masses_by_direction_mₑ": {"in the ab plane": 1.1, "along c": 0.7}, "electron_density_of_states_mass_mₑ": 2.1, "effective_density_of_conduction_states_at_300_K_per_cm3": 7.6e+19, "conduction_bottom_at": "zone-boundary point k = (0.5, 0, 0.5)", "distance_to_the_next_conduction_band_eV": 0.76, "hole_mass_mₑ": 1.8, "hole_masses_by_direction_mₑ": {"in the ab plane": 1.9, "along c": 1.5}, "hole_density_of_states_mass_mₑ": 3.7, "effective_density_of_valence_states_at_300_K_per_cm3": 1.8e+20, "valence_top_at": "zone-boundary point k = (0, 0.5, 1)", "distance_to_the_next_valence_band_eV": 0.25}, "ground_state": {"method": "r²SCAN", "program": "dft", "energy_above_hull_meV_per_atom": 53, "magnetic_order": "none"}, "run_times": {"this_property": ["r²SCAN single point with band energies (10 atoms, 50 k-points, bands at 40 k-points): 17 s on 4 vCPUs (Intel Xeon).", "r²SCAN single point with band energies, 4 runs (10 atoms, 50 k-points): from 18 s (bands at 290 k-points) to 29 s (bands at 320 k-points) on 16 vCPUs (Intel Xeon), summing to 96 s.", "BoltzTraP2, band interpolation and Boltzmann transport (10 atoms, 4 bands, 551 irreducible k-points): 9 s on 4 vCPUs (AMD EPYC).", "Together these used 27 vCPU-minutes."]}}